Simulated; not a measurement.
{"formula": "BaAu2O2", "space_group": "I4_1/amd", "property": "spin–orbit splittings at the band edges", "method": {"name": "r²SCAN with spin–orbit coupling", "program": "dft", "known_error": "In our tests on 11 semiconductors with no atom heavier than tellurium, r²SCAN's split-off energies were typically 5% under the measured ones (in Carrier and Wei, arXiv:cond-mat/0403409), while its gaps are usually too narrow, and its spin splittings have had only one test against measurement (Sakano et al., arXiv:1205.3005)."}, "notes": ["The bands, and so the gap, were made self-consistent with spin–orbit coupling, with no atom moved.", "The crystal has an inversion, which with time reversal keeps every level twofold, so no band's spins are split.", "The remaining notes are on the crystal's structure and ground state.", "In our tests on compounds of Rh, Ir, Pd, Pt or Au with oxygen or a halogen, the gap in r²SCAN was typically 30 to 50% narrower than HSE06's, which may itself be too wide.", "With spin–orbit coupling a gap in r²SCAN is usually too narrow, so it needn't be nearer the real one than the gap without."], "values": {"r²SCAN_gap_without_the_coupling_eV": 1.97, "r²SCAN_gap_with_the_coupling_eV": 1.54, "valence_top_at": "Γ", "conduction_bottom_at": "Γ", "valence_spin_splitting_meV": 0, "valence_spin_splitting_coefficient_α_eV_Å": 0, "conduction_spin_splitting_meV": 0, "conduction_spin_splitting_coefficient_α_eV_Å": 0}, "structure": {"origin_choice": 2, "cell": {"a": 6.009, "c": 10.61}, "sites": [["Ba", "4a", 0, 0.75, 0.125], ["Au", "8d", 0, 0, 0.5], ["O", "8e", 0, 0.25, 0.121]], "relaxed_in": "r²SCAN", "starting_structure": "a guess, made by putting other elements into another crystal's structure, and relaxing or resizing it with learned potentials"}, "ground_state": {"method": "r²SCAN", "program": "dft", "energy_above_hull_meV_per_atom": 77, "magnetic_order": "none"}, "notes_on_the_results": {"notes": ["Without the coupling, the valence edge at Γ has three levels within 75 meV. With it, the second pair of levels there lies 204 meV lower than the first, and the third 830 meV lower. The closest fit to one threefold level has a split-off energy of 726 meV. That doesn't count as a value, since the fit misses one of the levels by 78 meV.", "Without the coupling, the conduction edge isn't a threefold level that lies clear of the other bands, so it gets no split-off energy."]}, "run_times": {"this_property": ["r²SCAN+SOC single point with band energies (10 atoms, 75 k-points, with a search for the band edges over many further k-points): 13 s on 16 vCPUs (Intel Xeon)."]}}